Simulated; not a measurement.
{"formula": "BiScO3", "space_group": "R3c", "property": "point defect", "of": {"defect": "Cl on O's site"}, "method": {"name": "HSE06 supercell at one k-point, with the atoms held where r²SCAN left them after a search in PBEsol, and corrected for its size", "program": "VASP 6.6.1, with our DFT code for the band gap and the permittivities, and pydefect 0.10.1 for the correction"}, "notes": ["Charges from +1 to −1 were calculated, in a supercell of 60 atoms whose images lie 10.0 Å apart. There, at one mean-value k-point, away from Γ, VASP relaxed eleven defect structures with PBEsol, and then, with r²SCAN, the best at each charge that the defect held. A relaxation stops, often at its first step in the second functional, once it is predicted to gain under 4 meV more in the first or 8 meV in the second, and that gain is counted. One that runs out of steps may have up to 50 meV left. The size correction (after Kumagai and Oba) uses a static permittivity of 26 to 40 by axis.", "Only the nearest neighbours are listed, so longer bonds may be left out.", "In such a compound of Bi, HSE06's gap may be too wide as well as too narrow, and the levels' depths err with it.", "The remaining notes are on the crystal's structure and ground state.", "With spin–orbit coupling a gap in r²SCAN is usually too narrow, so it needn't be nearer the real one than the gap without."], "caution": "Some of these results are doubtful; see the notes after them.", "structure": {"cell": {"a": 5.756, "c": 14.423}, "sites": [["Bi", "6a", 0, 0, 0], ["Sc", "6a", 0, 0, 0.2148], ["O", "18b", 0.1013, 0.359, 0.2772]], "relaxed_in": "r²SCAN", "starting_structure": "a calculated one from the Materials Project"}, "values": {"host_band_gap_eV": 4.29, "stable_charges": [1, -1], "transition_levels": [{"charges": "+1/-1", "above_valence_band_eV": 3.54, "below_conduction_band_eV": 0.75}]}, "ground_state": {"method": "r²SCAN", "program": "our DFT code", "energy_above_hull_meV_per_atom": 27, "magnetic_order": "none"}, "notes_on_the_results": {"notes": ["VASP then ran HSE06 on four of the defect's structures and on the perfect cell, with the atoms held. Those are the states that were stable in r²SCAN or might become so, and the hybrid hasn't tested any other charge. The valence-band top is the perfect cell's highest level, moved by r²SCAN's step from its k-point to the true top, and the gap of 4.3 eV is HSE06's by our DFT code. These values leave out spin–orbit coupling, which narrows the ground state's gap by 0.46 eV.", "As the Fermi level rises through the gap, the defect's charge goes from +1 to −1. (+1/−1) lies 3.54 eV above the valence-band top and 0.75 eV below the conduction-band bottom. It takes more than one electron at once (negative U), and there the charge 0 lies 0.12 eV higher.", "Counting from the valence-band top, the study from r²SCAN's energies, in the same gap, has (+1/−1) at 3.45 eV.", "At a charge of +1, it has 2 Sc at 2.38 to 2.48 Å and 2 Bi at 2.74 to 2.88 Å, where O had 2 Sc at 2.05 to 2.19 Å and 2 Bi at 2.26 to 2.56 Å, and lies 0.3 Å off the site. At a charge of −1, it has 2 Sc at 2.40 to 2.48 Å and 1 Bi at 2.77 Å, where O had 2 Sc at 2.05 to 2.19 Å and 2 Bi at 2.26 to 2.56 Å (of which 1 Bi is now 3.15 Å away), and one Bi atom has moved 0.8 Å away from the defect's site.", "Another form of this crystal is 2 meV per atom lower, so this one may be unstable to a distortion that this supercell can't hold.", "The remaining notes are on the crystal's structure and ground state.", "Without spin–orbit coupling, a wide gap in r²SCAN of an oxide of Bi is typically within about 10% of the measured edge of absorption."], "on_the_method": {"known_error": "Twenty donors' levels were 0.13 eV from measured ones on average, but the eight deeper than 0.1 eV were 0.3 off and the worst 1.2."}}, "run_times": {"this_property": ["Our DFT code, r²SCAN single point (10 atoms, 4×4×4 k-mesh): 10 s on 4 vCPUs (Intel Xeon).", "Our DFT code, HSE06 single point with band energies (10 atoms, 50 k-points, bands at 4 k-points): 23 s on 16 vCPUs (AMD EPYC).", "Our DFT code, r²SCAN single point with band energies (10 atoms, 5×5×5 k-mesh, bands at 4 k-points): 6 s on 4 vCPUs (AMD EPYC 9R45).", "Our DFT code, r²SCAN DFPT Γ-point phonons, permittivity and Born charges with their ground state (10 atoms, 4×4×4 k-mesh, further k-points of its own for the field's response): 18 s on 16 vCPUs (AMD EPYC).", "pydefect, finite-size charge corrections, 19 runs: 2 to 3 s each on 4 vCPUs, summing to 40 s.", "Its runs, timed or not, include those on the perfect crystal, and the semilocal search for the defect's structures."]}}